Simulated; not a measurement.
{"formula": "Ba3Ga3NbSi2O14", "space_group": "P321", "property": "vacancy", "of": {"defect": "Ga vacancy", "charge": 0}, "method": {"name": "r²SCAN supercell, relaxed in a fixed cell", "program": "dft", "known_error": "In 25 pure metals the vacancy's energy was 0.3 eV from the measured one on average and up to 1.1 eV off, and five vacancies other than O's in compounds with a gap were 0.2 to 1.1 eV too low; no alloy or metallic compound was checked, and of magnetic compounds only two oxides, whose O vacancies were 0.3 and 0.9 eV too high."}, "notes": ["It is in a supercell of 69 atoms that repeats every 10.0 Å.", "In the compound the chemical potential of Ga is at most its element's, and wherever it is lower, the vacancy costs less by as much.", "Only the neutral defect was calculated, though in a crystal with a gap a charged one may cost less.", "The remaining notes are on the crystal's structure and ground state.", "In a wide-gap oxide of Ti, V, Nb, Ta, Mo or W, the gap in r²SCAN is typically 0 to 15% below the measured edge of absorption, by our tests."], "values": {"formation_energy_with_its_atom_put_in_its_element_eV": 8.55, "the_same_with_no_atom_moved_eV": 10.99, "element_as": "α-Ga (space group Cmce)", "change_of_net_moment_muB": 1.0}, "structure": {"cell": {"a": 8.537, "c": 5.2}, "sites": [["Ba", "3e", 0.4305, 0, 0], ["Ga", "3f", 0.7438, 0, 0.5], ["Nb", "1a", 0, 0, 0], ["Si", "2d", "1/3", "2/3", 0.4805], ["O", "2d", "1/3", "2/3", 0.7872], ["O", "6g", 0.1096, 0.8925, 0.7737], ["O", "6g", 0.1758, 0.701, 0.3549]], "relaxed_in": "r²SCAN", "starting_structure": "a calculated one from the Materials Project"}, "ground_state": {"method": "r²SCAN", "program": "dft", "energy_above_hull_meV_per_atom": 0, "magnetic_order": "none"}, "notes_on_the_results": {"notes": ["Relaxing moves the nearest atoms: 4 O by 0.09 to 0.23 Å outwards. That counts only the distance from the site, and the whole move is up to 3.18 Å. The distances that shorten by 0.4 Å or more, to under 3.6 Å, are 1 Ba–O from 5.69 to 2.75 Å, 1 O–O from 3.27 to 1.32 Å, 1 Ga–O from 3.94 to 2.20 Å, 1 Ba–O from 4.19 to 3.48 Å, 1 Nb–O from 4.33 to 3.07 Å, 1 Nb–O from 4.00 to 3.51 Å and 8 more, which may include new bonds.", "The crystal's gap in r²SCAN is 4.09 eV, and the vacancy leaves 8.0 electrons in it, about 0.6 eV above the valence band (from 0.3 to 1.0 eV in this cell), and 1.0 empty states in it, about 2.3 eV above the valence band. Further filled levels lie up to about 0.3 eV above the valence band.", "A learned potential (PET-OMat) gave DFT its first guess. It also pushed the atoms around this vacancy to look for other minima, and the lowest that it reached in that way led DFT to a higher form. Six further starting structures for DFT had a new bond between two of the vacancy's anions, or one anion moved into the empty site. One of the second kind gave the lowest form. Also relaxed: the same site from a starting structure with bonded anions, 0.39 eV higher (its largest move is O's 1.39 Å, its shortest new contact is O–O at 1.31 Å and its highest filled level lies about 1.1 eV above the valence band); the same site from a pushed guess, 0.51 eV higher (its largest move is O's 1.49 Å, its shortest new contact is O–O at 1.33 Å and its highest filled level lies about 0.6 eV above the valence band); the same site from a starting structure with bonded anions, 0.70 eV higher (its largest move is O's 2.43 Å, its shortest new contact is O–O at 1.36 Å and its highest filled level lies about 0.5 eV above the valence band); the same site from the undistorted crystal, 0.71 eV higher; the same site from a starting structure with bonded anions, 2.21 eV higher."]}, "run_times": {"this_property": ["The learned potential PET-OMat, relaxations of a supercell with a vacancy (68 atoms, 1 defect position): 2.0 min on 16 vCPUs (AMD EPYC).", "r²SCAN relaxation in a fixed cell, 17 runs (2×2×2 k-mesh): from 43 s (69 atoms, 6 steps) to 2.9 min (68 atoms, spin-polarised, 20 steps) on 16 vCPUs (AMD EPYC), summing to 21 min.", "r²SCAN single point, 19 runs (68 atoms, spin-polarised): from 31 s (2×2×2 k-mesh) to 81 s (3×3×3 k-mesh) on 16 vCPUs (AMD EPYC), summing to 14 min.", "r²SCAN single point, 2 runs (23 atoms): 17 s (24 k-points) and 33 s (81 k-points) on 4 vCPUs (AMD EPYC).", "Together these used 9.7 vCPU-hours.", "Its runs, timed or not, include those on the perfect crystal, but not any shared ones behind its element's energy."]}}